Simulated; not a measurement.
{"title": "Cl₂ breaking its Cl–Cl bond, on bare anatase TiO₂(001)", "sort": "an etchant's dissociation", "process": "chemical etching, by neutral molecules or atoms in a vacuum, with no ions, light or solvent", "equation": "the surface + Cl₂(g) → Cl (on 1 O and 1 Ti) + Cl (on 1 Ti), with the surface's Ti91–O101 parted", "notation": "A star marks an atom that is bound to the rest of the solid, a dot a dangling bond, and (g) one molecule or atom in the gas.", "surface": "bare anatase TiO₂(001).", "molecules": ["Cl₂, chlorine"], "series": [{"series": "A molecule breaks one of its bonds on a bare surface (the surface: bare anatase TiO₂(001))", "what_changes": "the etchant", "here": "Cl₂"}, {"series": "A molecule breaks one of its bonds on a bare surface (the etchant: Cl₂)", "what_changes": "the surface and its site", "here": "bare anatase TiO₂(001)"}], "method": {"slab": "The slab was cut from the bulk crystal, with 4 trilayers, of which the lowest 2 are held. Its back is bare and relaxed. For this record DFT relaxed all but the 54 held atoms of the slab's 108 (Ti₃₆O₇₂), in a periodic cell of 11.33 by 11.33 Å at 90° (1.28 nm²) that is 25 Å high.", "dft": "Plane-wave PAW DFT, with a cutoff of 540 eV (around which the plane waves fade out), a 2×2 mesh of k-points shifted from Γ by 0.5 and 0.5 of a step, Gaussian smearing of 0.01 eV and a dipole correction. Each gas is one molecule in a box, at the same cutoff. Structures were converged on r²SCAN+rVV10's own forces, to 0.03 eV/Å unless a doubt says otherwise, by our optimiser, in which a learned potential only chooses the next point. Each energy is then a single point with a search for lower electronic states, magnetic ones included. The values in HSE06-D3(BJ), rev-vdW-DF2, RPBE and ωB97M-V are such single points on r²SCAN+rVV10's structures, and not those methods' own minima or saddles. RPBE has no dispersion term, so can put a state that dispersion binds, as it does a large adsorbed molecule, far too high.", "search": "Paths were searched with the potential PET-MAD (PET-MAD-S 1.6, learned from r²SCAN without spin), with D3(BJ) added. From 2 choices of reacting atoms it relaxed 112 poses with the bonds half made, tried to climb from 16 of them to saddles, and drove the bonds from 10 other starts, and found 17 paths, repeats included. 6 of the lowest paths were then tried in DFT. The record gives one that runs downhill from the gas if there is one, and otherwise the lowest, preferring those without side reactions. Each saddle has a negative curvature in DFT, and was followed down on both sides. A lower path, or another reaction altogether, may exist. Any barrier between the gas and the path's start wasn't searched for in DFT. Beside those counts, a second search from 40 new starts, with another learned potential, offered DFT two further paths. The lowest product was sought from poses of the whole gas, and then by 646 relaxations in another learned potential, with the fragments set down at random sites or as in like cases' products. DFT relaxed 4 of the forms that those searches gave. The times that are listed leave out those searches' runs on the potentials.", "zero_point_terms": "They are harmonic, from the vibrations of 9 atoms at and around the reacting bonds, with all the others held.", "warnings": "The optimiser's points go through the program's interface for dynamics, which can warn of a trajectory's energy whenever the search jumps to an unrelated structure. A real change of electronic state at a given structure shows against its single point, and is then listed as a doubt."}, "known_errors": ["This sort of step hasn't been checked against measurements. Where 17 saddles from the same search were set against experiments, mostly for small molecules on silicon and metals, r²SCAN+rVV10's energy from the gas was off by 0.38 eV on average (70% of their mean size), and too low in 16.", "In a random 44 steps with a whole barrier, a harder search from another seed moved that by a mean 0.04 eV (3%), and lowered no highest saddle by over 0.05 eV, but in two it found only a barrier 0.3 or 0.5 eV (5 or 48%) higher. Of eight with a partial or stray path, it lowered one by 1.05 eV (75% of those barriers' mean). Of 11 with no barrier, it gave a saddle in one. ", "Energies are electronic ones, extrapolated to no smearing, with no zero-point, thermal or entropy terms and no spin–orbit coupling. They hold for this slab and coverage, and the slab's size wasn't varied for this case.", "The usual search tries only some starts, at nearby pairs of sites, so for a dissociation it can miss a much easier route, such as an attack from another side or by a farther atom."], "doubts": ["This slab is the plain cut, which leaves out any reconstruction of the real clean face. An adsorbate can open its strained Ti–O–Ti bridges.", "Some of these results are doubtful; see the notes after them."], "reacting_bonds": {"mechanism_searched": "One Cl–Cl bond parts. The halves were drawn towards open atoms of the surface, but are free to end anywhere, or to part further.", "site_and_mechanism": "with Cl drawn to Ti and Cl to O", "bonds_to_break": ["Cl109–Cl110"], "pairs_that_the_search_drew_together": ["Ti91–Cl109", "O101–Cl110"]}, "outcome": "One saddle was found on the path. The lowest product found is Cl (on 1 O) + Cl (on 1 Ti).", "values": [{"quantity": "barrier, for a later part of the step", "definition": "The energy of the saddle less that of the path's start.", "eV": {"r²SCAN+rVV10": 0.06, "HSE06-D3(BJ)": 0.15, "rev-vdW-DF2": 0.04, "RPBE": 0.1, "ωB97M-V": 0.13}, "agreement": "The slab's 4 methods with dispersion span 0.11 eV.", "zero_point_term_to_add_eV": {"r²SCAN+rVV10": 0.0}}, {"quantity": "saddle's energy from the gas, for a later part of the step", "definition": "The energy of the saddle less that of the reactants apart. It's negative where the saddle lies below the gas's level.", "eV": {"r²SCAN+rVV10": -0.95, "HSE06-D3(BJ)": -0.87, "rev-vdW-DF2": -0.75, "RPBE": -0.05, "ωB97M-V": -0.46}, "agreement": "The slab's 4 methods with dispersion agree on the sign, and span 0.49 eV, or 52% of r²SCAN+rVV10's value. RPBE, without dispersion, has the same sign as r²SCAN+rVV10.", "zero_point_term_to_add_eV": {"r²SCAN+rVV10": 0.04}}, {"quantity": "reverse barrier, for a part of the step", "definition": "The energy of the saddle less that of the path's end.", "eV": {"r²SCAN+rVV10": 0.33, "HSE06-D3(BJ)": 0.48, "rev-vdW-DF2": 0.23, "RPBE": 0.27, "ωB97M-V": 0.64}, "agreement": "The slab's 4 methods with dispersion span 0.41 eV, or 124% of r²SCAN+rVV10's value.", "zero_point_term_to_add_eV": {"r²SCAN+rVV10": 0.0}}, {"quantity": "reaction energy", "definition": "The energy of the path's end less that of the reactants apart. It's negative where the step releases energy. The product is the minimum in which this path ends, and may not be the lowest.", "eV": {"r²SCAN+rVV10": -1.28, "HSE06-D3(BJ)": -1.35, "rev-vdW-DF2": -0.97, "RPBE": -0.32, "ωB97M-V": -1.1}, "agreement": "The slab's 4 methods with dispersion agree on the sign, and span 0.38 eV, or 30% of r²SCAN+rVV10's value. RPBE, without dispersion, has the same sign as r²SCAN+rVV10.", "zero_point_term_to_add_eV": {"r²SCAN+rVV10": 0.04}}, {"quantity": "reaction energy to the lowest product found", "definition": "The energy of the same bond's splitting, to the lowest product of a separate search over sites and conformers, which a learned potential proposed and DFT relaxed. No path to that product was calculated. This case's series take this value. In it Cl109 is bonded to Ti91; Cl110 is bonded to O100. The lowest product also has Ti91–O100 parted, which its energy includes.", "eV": {"r²SCAN+rVV10": -1.46, "HSE06-D3(BJ)": -1.56, "rev-vdW-DF2": -1.18, "RPBE": -0.66, "ωB97M-V": -1.33}, "agreement": "The slab's 4 methods with dispersion agree on the sign, and span 0.38 eV, or 26% of r²SCAN+rVV10's value. RPBE, without dispersion, has the same sign as r²SCAN+rVV10."}], "notes": ["In the potential, 2 of the 17 paths that were found reached the product with no saddle."], "states": {"about": "All of these are r²SCAN+rVV10's, unless a key names another method. An atom's number is its place in the cell, and a bonded neighbour is any atom within about 1.3 times the sum of the covalent radii, which at a saddle can be a mere contact. Energies count from the surface before the step, with any arriving gas far away. An imaginary wavenumber is from DFT's curvature along a direction that the optimiser's model gave, so its size is a lower limit. A slab's gap and edges are those of the whole thin slab at its k-points, surface states and underside included, so they aren't the material's own. Those points omit Γ, so they can overstate even the slab's gap, and serve only to compare states. Where a molecule has no bound empty level, its LUMO is a state of its box. The dipole is the whole cell's, and is positive where its positive end is on top.", "in_order": [{"state": "the surface before the step", "is": "a minimum", "bonded_neighbours_Å": {"Ti91": "O100 1.74, O73 1.92, O88 1.94, O82 1.94, O101 2.19", "O101": "Ti92 1.74, Ti91 2.19"}, "bader_charges_e": {"Ti91": 2.29, "O101": -1.1}, "gap_eV": {"r²SCAN+rVV10": 2.63, "HSE06-D3(BJ)": 3.79}, "band_edges_from_the_vacuum_eV": {"r²SCAN+rVV10": {"highest_filled": -6.86, "lowest_empty": -4.22}, "HSE06-D3(BJ)": {"highest_filled": -7.54, "lowest_empty": -3.76}}, "dipole_e_Å": -0.01}, {"state": "the arriving gas", "is": "a molecule of Cl₂", "lengths_Å": {"Cl109–Cl110": 1.99}, "bonded_neighbours_Å": {"Cl109": "Cl110 1.99", "Cl110": "Cl109 1.99"}, "bader_charges_e": {"Cl109": 0.0, "Cl110": 0.0}, "homo_lumo_gap_eV": {"r²SCAN+rVV10": 3.47, "HSE06-D3(BJ)": 4.75}}, {"state": "the adsorbed complex", "is": "a minimum off the path, the lowest that was found with the gas whole, which may lie at another site", "energy_eV": -0.81, "lengths_Å": {"Cl109–Cl110": 2.13, "Cl110–Ti91": 2.57, "Cl110–O101": 2.11}, "other_bonds_since_the_reactants": "Ti91–Cl110 formed, and Ti91–O101 parted"}, {"state": "the path's start", "is": "a minimum", "energy_eV": -1.02, "lengths_Å": {"Cl109–Cl110": 2.46, "Ti91–Cl109": 2.43, "O101–Cl110": 1.71}, "bonded_neighbours_Å": {"Ti91": "O100 1.73, O88 1.93, O82 1.93, O73 2.08, Cl109 2.43, Cl110 2.73", "O101": "Cl110 1.71, Ti92 1.79", "Cl109": "Ti91 2.43, Cl110 2.46", "Cl110": "O101 1.71, Cl109 2.46, Ti91 2.73"}, "bader_charges_e": {"Ti91": 2.26, "O101": -0.83, "Cl109": -0.51, "Cl110": 0.18, "sum over the atoms from the gas": -0.33}, "gap_eV": {"r²SCAN+rVV10": 2.37, "HSE06-D3(BJ)": 3.45}, "dipole_e_Å": -0.43, "other_bonds_since_the_reactants": "Ti91–Cl110 formed, and Ti91–O101 parted"}, {"state": "the saddle", "is": "a saddle", "energy_eV": -0.95, "lengths_Å": {"Cl109–Cl110": 2.45, "Ti91–Cl109": 2.73, "O101–Cl110": 1.73}, "imaginary_wavenumber_per_cm": 63, "bonded_neighbours_Å": {"Ti91": "O100 1.74, O88 1.93, O82 1.93, O73 1.99, Cl110 2.62, Cl109 2.73", "O101": "Cl110 1.73, Ti92 1.80", "Cl109": "Cl110 2.45, Ti91 2.73", "Cl110": "O101 1.73, Cl109 2.45, Ti91 2.62"}, "bader_charges_e": {"Ti91": 2.26, "O101": -0.84, "Cl109": -0.51, "Cl110": 0.17, "sum over the atoms from the gas": -0.34}, "gap_eV": {"r²SCAN+rVV10": 2.45, "HSE06-D3(BJ)": 3.45}, "dipole_e_Å": -0.41, "other_bonds_since_the_reactants": "Ti91–O101 parted"}, {"state": "the path's end", "is": "a minimum", "energy_eV": -1.28, "lengths_Å": {"Cl109–Cl110": 3.23, "Ti91–Cl109": 4.22, "O101–Cl110": 1.65}, "bonded_neighbours_Å": {"Ti91": "O100 1.75, O73 1.88, O88 1.90, O82 1.91, Cl110 2.66", "O101": "Cl110 1.65, Ti92 1.90", "Cl109": "Ti94 2.28", "Cl110": "O101 1.65, Ti91 2.66"}, "bader_charges_e": {"Ti91": 2.25, "O101": -0.81, "Cl109": -0.59, "Cl110": 0.22, "sum over the atoms from the gas": -0.37}, "gap_eV": {"r²SCAN+rVV10": 2.25, "HSE06-D3(BJ)": 3.28}, "dipole_e_Å": -0.46, "other_bonds_since_the_reactants": "Ti91–Cl110 and Ti94–Cl109 formed, and Ti91–O101 parted"}]}, "structures": {"about": "Positions in Å of the reacting groups and the atoms that hold them, with the vacuum along +z. The minima and saddles are r²SCAN+rVV10's. The slab is periodic in its plane, so two bonded atoms may be printed a cell apart.", "the path's start": "O73 11.33 1.72 11.71; O82 13.16 1.99 13.26; O88 9.54 2.05 13.33; Ti91 11.35 1.58 13.78; Ti92 11.29 6.12 13.68; Ti94 15.09 1.78 13.61; O100 11.18 -0.14 13.89; O101 11.21 5.27 15.26; Cl109 12.06 1.28 16.09; Cl110 11.53 3.63 15.58", "the saddle": "O73 11.34 1.63 11.73; O82 13.19 2.02 13.16; O88 9.56 2.05 13.34; Ti91 11.40 1.58 13.72; Ti92 11.28 6.10 13.67; Ti94 15.07 1.76 13.67; O100 11.23 -0.10 14.12; O101 11.08 5.04 15.11; Cl109 13.05 1.44 15.90; Cl110 11.83 3.51 15.44", "the path's end": "O73 11.33 1.62 11.68; O82 13.21 1.84 13.25; O88 9.53 2.02 13.31; Ti91 11.35 1.53 13.56; Ti92 11.29 6.05 13.61; Ti94 15.09 1.64 13.86; O100 11.32 -0.11 14.19; O101 11.02 4.75 14.98; Cl109 14.70 1.92 16.09; Cl110 11.96 3.44 15.31"}, "notes_on_the_results": {"doubts": ["Another proposed path, which might be lower, came to nothing in DFT. It reacted in another way first.", "By the path's start O101 has already moved by over 1 Å, with Ti91–O101 parted. No saddle was located for that, and one may lie higher."]}, "run_times": ["search for the step's paths with the learned potential PET-MAD and D3(BJ) (110 atoms): 1,459 s on 16 vCPUs (Intel Xeon).", "starts for a second search with the learned potential PET-MAD and D3(BJ) (110 atoms): 561 s on 8 vCPUs (AMD EPYC).", "searches for saddles and their ends with a learned potential, and not DFT (110 atoms): 98 s on one shared H100.", "single points on a second search's paths with the learned potential PET-MAD and D3(BJ) (110 atoms): 130 s on 4 vCPUs (Intel Xeon).", "r²SCAN+rVV10 relaxation, with the learned potential PET-MAD choosing the steps, 8 runs (108 to 110 atoms): 70 to 647 s each on 16 vCPUs (AMD EPYC, AMD EPYC 9755, Intel Xeon, Intel Xeon 6975P-C).", "r²SCAN+rVV10 single point, with a search for lower electronic states, 11 runs (108 to 110 atoms): 146 to 1,356 s each on 16 vCPUs (AMD EPYC, AMD EPYC 9755, Intel Xeon, Intel Xeon 6975P-C).", "r²SCAN+rVV10 relaxation of a molecule in the DFT code, with the learned potential PET-MAD choosing the steps (2 atoms): 11 s on 8 vCPUs (AMD EPYC).", "r²SCAN+rVV10 single point of a molecule in the DFT code, with a search for lower electronic states (2 atoms): 11 s on 8 vCPUs (AMD EPYC).", "r²SCAN+rVV10 search for saddles and their ends in the DFT code, with the learned potential PET-MAD choosing the steps (110 atoms): 4,411 s on 16 vCPUs (AMD EPYC).", "rev-vdW-DF2 single point, with a search for lower electronic states, 2 runs (108 to 110 atoms): 179 to 230 s each on 16 vCPUs (AMD EPYC 9755, Intel Xeon).", "RPBE single point, with a search for lower electronic states, 2 runs (108 to 110 atoms): 175 to 217 s each on 16 vCPUs (Intel Xeon, Intel Xeon Platinum 8488C).", "HSE06-D3(BJ) single point, with a search for lower electronic states (110 atoms): 31 s on one H100.", "ωB97M-V single point, with a search for lower electronic states, 2 runs (108 to 110 atoms): 75 to 91 s each on one H100.", "rev-vdW-DF2 single point of a molecule in the DFT code, with a search for lower electronic states (2 atoms): 10 s on 8 vCPUs (AMD EPYC).", "RPBE single point of a molecule in the DFT code, with a search for lower electronic states (2 atoms): 5 s on 8 vCPUs (AMD EPYC).", "HSE06-D3(BJ) single point of a molecule in the DFT code, with a search for lower electronic states (2 atoms): 11 s on 8 vCPUs (AMD EPYC).", "ωB97M-V single point of a molecule in the DFT code, with a search for lower electronic states (2 atoms): 27 s on 8 vCPUs (AMD EPYC).", "HSE06-D3(BJ) single point, with a search for lower electronic states (108 atoms): 1,900 s on 16 vCPUs (Intel Xeon).", "rev-vdW-DF2 single points on 3 structures in the DFT code, with a search for lower electronic states (110 atoms): 642 s on 16 vCPUs (Intel Xeon).", "RPBE single points on 3 structures in the DFT code, with a search for lower electronic states (110 atoms): 585 s on 16 vCPUs (Intel Xeon).", "HSE06-D3(BJ) single points on 3 structures in the DFT code, with a search for lower electronic states (110 atoms): 6,308 s on 16 vCPUs (Intel Xeon).", "a run of the DFT code that needed more memory (110 atoms): 3,545 s on 16 vCPUs (Intel Xeon).", "ωB97M-V single points on 3 structures in the DFT code, with a search for lower electronic states (110 atoms): 228 s on one H100.", "r²SCAN+rVV10 force constants by finite differences in the DFT code, 4 runs (108 to 110 atoms): 1,104 to 2,218 s each on 16 vCPUs (Intel Xeon, Intel Xeon 6975P-C).", "r²SCAN+rVV10 force constants by finite differences in the DFT code (2 atoms): 37 s on 8 vCPUs (AMD EPYC)."]}